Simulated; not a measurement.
{"formula": "Ni2AuZn8", "space_group": "C2/m", "property": "electric field gradients and quadrupole couplings", "method": {"name": "r²SCAN", "program": "our DFT code", "known_error": "These runs use's own PAW data, which differ from the ground state's."}, "notes": ["The gradients are for atoms at rest. Vzz is the tensor's principal value of largest size. A coupling is the size of eQVzz/h, for the isotope's tabulated quadrupole moment Q (Stone, IAEA, INDC(NDS)-0833, 2021). A site's number counts its element's sites in the structure's order.", "Spin–orbit coupling is left out, which can move the gradients at and beside Au. In our tests it moved some heavy elements' by next to nothing, and Bi's in Bi₂Se₃ by over half.", "At Ni, Zn1, Zn2, Zn3 and Zn4, a coarser mesh of k-points may change the gradient by up to a quarter, or by 0.04 × 10²¹ V/m² where it is small."], "caution": "Some of these results are doubtful; see the notes after them.", "structure": {"cell": {"a": 13.548, "b": 3.751, "c": 6.104, "beta": 108.23}, "sites": [["Ni", "4i", 0.2754, 0, 0.3547], ["Au", "2a", 0, 0, 0], ["Zn", "4i", 0.1068, 0, 0.4653], ["Zn", "4i", 0.1851, 0, 0.9126], ["Zn", "4i", 0.3509, 0, 0.7896], ["Zn", "4i", 0.4516, 0, 0.2796]], "relaxed_in": "r²SCAN", "starting_structure": "a calculated one from the Alexandria database"}, "values": {"sites": {"Ni": {"Vzz_1e21_V_per_m2": -1.31, "asymmetry": 0.38, "isotope": "61Ni", "quadrupole_coupling_size_MHz": 5.13, "highest_NQR_line_MHz": 2.62}, "Au": {"Vzz_1e21_V_per_m2": -10.2, "asymmetry": 0.05, "Vzz_axis": "at 29° to its shortest bond (to Zn)", "isotope": "197Au", "quadrupole_coupling_size_MHz": 135, "highest_NQR_line_MHz": 67.5}, "Zn1": {"Vzz_1e21_V_per_m2": -1.26, "asymmetry": 0.98, "isotope": "67Zn", "quadrupole_coupling_size_MHz": 3.73, "highest_NQR_line_MHz": 0.99}, "Zn2": {"Vzz_1e21_V_per_m2": -2.24, "asymmetry": 0.68, "isotope": "67Zn", "quadrupole_coupling_size_MHz": 6.61, "highest_NQR_line_MHz": 1.84}, "Zn3": {"Vzz_1e21_V_per_m2": 2.23, "asymmetry": 0.16, "isotope": "67Zn", "quadrupole_coupling_size_MHz": 6.57, "highest_NQR_line_MHz": 1.96}, "Zn4": {"Vzz_1e21_V_per_m2": -2.71, "asymmetry": 0.3, "isotope": "67Zn", "quadrupole_coupling_size_MHz": 8.01, "highest_NQR_line_MHz": 2.36}}}, "ground_state": {"method": "r²SCAN", "program": "our DFT code", "energy_above_hull_meV_per_atom": 40, "magnetic_order": "none"}, "notes_on_the_results": {"notes": ["By Löwdin's projections in our DFT code, Au's d orbitals hold 9.76 electrons, and dxy + dx²−y² − (dxz + dyz)/2 − dz² is +0.01, with z along the axis of Vzz. These counts move charge from anions to cations, so they compare only between sites with like neighbours, and to about 0.03 electron. A positive imbalance makes Vzz more positive, but uneven p orbitals, which aren't counted, often outweigh it.", "The gradient at Au is less sure than the known error says. Those of linear gold(I) were 11 to 38% too small, and those of square-planar gold(III) up to 1.9 mm/s off, most of all where the measured one is near zero.", "The gradient at Ni is less sure than the known error says. In our repeats of gradients over 0.3 × 10²¹ V/m² that passed our other checks, our DFT code's and VASP's sizes differed by over a quarter at 17 of 48 sites of Ni, against 4% of the sites of most other elements.", "Where the asymmetry is near 1, Vzz's sign and axis say little."]}, "run_times": {"this_property": ["Our DFT code, r²SCAN single point with electric field gradients (11 atoms, 1,440 k-points): 2.6 min on 4 vCPUs (Intel Xeon).", "Our DFT code, r²SCAN single point with electric field gradients on a coarser k-mesh as a check (11 atoms, 640 k-points): 80 s on 4 vCPUs (Intel Xeon).", "Our DFT code, r²SCAN single point (11 atoms, 640 k-points): 24 s on 16 vCPUs (AMD EPYC).", "Together these used 22 vCPU-minutes."]}}